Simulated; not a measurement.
{"material": "amorphous Hf₀.₉Pr₀.₁O₁.₉₅ on GaN", "family": "amorphous insulators on GaN and silicon carbide", "design": {"channel": "GaN", "host": "Hf", "guest": "Pr", "share": 0.1, "nitrogen": 0}, "what": "one periodic stack of amorphous Hf₀.₉Pr₀.₁O₁.₉₅ and GaN(0001), with two interfaces", "formula": "Ga120Hf32Pr4H18N120O79", "method": "Quenched from the melt with the learned potential PET-MAD, and partly relaxed in r²SCAN (our DFT code) with the channel's inner planes held. The barriers use this stack's line-up, HSE06 edges for the channel, and dielectric-dependent PBE0 edges for the vibrating glass. The channel is two mirrored halves, whose backs are capped with hydrogen and face each other across a gap.", "check_against_measurements": {"summary": "Barriers for holes were compared with 18 photoemission values from three groups, mostly of simple oxides on GaN. A change of insulator within one group's values was 0.63 eV off, against 1.03 eV for predicting no change, but among the metal oxides alone it was hardly better than predicting no change. Barriers for electrons failed the same check (1.6 eV off, no better than no change), and oxynitrides, the interface's own dipole and the other properties are unchecked.", "properties": {"barrier for holes": {"bar": "missed, with an error in a change of 0.63 eV, where 0.5 was allowed and predicting no change gives 1.03", "least_change_taken_as_resolved": "0.65 eV"}}, "failed": {"barrier for electrons": "an error in a change of 1.63 eV, against a bar of 0.50 and 1.60 for predicting no change"}}, "known_limit": "Against 12 measured cases on GaN and SiC, ten of this method's conduction edges were within about 0.8 eV, as often high as low. MgO's was about 3 eV too low, and that of an oxide of Al and Ti 1.5 eV too high. So a change in the barrier for electrons between insulators was no better than predicting none. Where our DFT code holds a lanthanide's 4f shell in the core, it uses pslibrary's PAW files with an added f projector. That projector was set by agreement with VASP, so a repeat in VASP isn't wholly independent.", "caveats": ["The learned potential treated Pr as La. DFT has Pr with its 4f shell in the core, so the edges leave out any 4f levels.", "By our own rule, a cell is partly crystallised if its cations' strongest Bragg peak is over half a perfect crystal's. Glassy ones have 0.15 to 0.4 of it, and some lie between.", "The hybrid's gaps of these glasses can miss those of real films by about 2 eV either way. Silica's is 9.9 eV against a measured 8.9 (Afanas'ev and Stesmans, 2000), and MgO's barriers on GaN are 2.3 eV for holes and 0.1 for electrons, against a measured 1.2 and 2.8 (Supardan and colleagues, 2019)."], "against_photoemission": "This very pair wasn't compared. In the check's HfO₂ on GaN, the barrier for holes is 0.31 eV above the median of 2 series of measurements (whose values span 1.3 eV). This design may miss by another amount.", "quench_ps": 13.8, "partly_crystallised": false, "strongest_bragg_peak_of_the_cations": 0.23, "barriers_ev": {"electrons": 1.858, "holes": 0.975}, "r2scan_gap_at_one_k_point_ev": 2.42, "largest_force_left_ev_angstrom": 0.084, "structure_from_learned_potential": {"lattice_angstrom": [[9.567, 5.524, 0.0], [-9.567, 5.524, 0.0], [0.0, 0.0, 44.616]], "sites_fractional": [["Ga", 0.0018, 0.4948, 0.6265], ["Ga", 0.161, 0.8271, 0.6283], ["Ga", 0.9979, 0.9958, 0.6277], ["Ga", 0.1636, 0.3255, 0.629], ["Ga", 0.3321, 0.66, 0.6248], ["Ga", 0.3311, 0.1609, 0.6284], ["Ga", 0.4965, 0.4927, 0.6302], ["Ga", 0.6658, 0.8257, 0.6283], ["Ga", 0.4978, 0.9934, 0.6293], ["Ga", 0.6696, 0.3321, 0.6317], ["Ga", 0.8304, 0.6577, 0.6285], ["Ga", 0.833, 0.1638, 0.6302], ["N", 0.1658, 0.664, 0.6134], ["N", 0.3317, 0.9941, 0.615], ["N", 0.1645, 0.1606, 0.614], ["N", 0.3309, 0.4906, 0.614], ["N", 0.5003, 0.8297, 0.6137], ["N", 0.5019, 0.3281, 0.6157], ["N", 0.6632, 0.6576, 0.6147], ["N", 0.8307, 0.997, 0.6152], ["N", 0.6653, 0.1631, 0.6166], ["N", 0.8336, 0.494, 0.6143], ["N", 0.9943, 0.8281, 0.614], ["N", 0.9987, 0.3253, 0.6137], ["Ga", 0.1662, 0.6667, 0.5699], ["Ga", 0.3334, 0.9993, 0.5709], ["Ga", 0.1665, 0.1661, 0.5704], ["Ga", 0.3333, 0.4978, 0.5703], ["Ga", 0.5007, 0.8337, 0.5702], ["Ga", 0.501, 0.333, 0.5714], ["Ga", 0.666, 0.6651, 0.5709], ["Ga", 0.833, 0.0001, 0.5709], ["Ga", 0.6668, 0.1668, 0.5717], ["Ga", 0.8327, 0.4989, 0.5706], ["Ga", 0.999, 0.8326, 0.5705], ["Ga", 0.9999, 0.3317, 0.5704], ["N", 0.0, 0.5, 0.5563], ["N", 0.1667, 0.8333, 0.5563], ["N", 0.0, 0.0, 0.5563], ["N", 0.1667, 0.3333, 0.5563], ["N", 0.3333, 0.6667, 0.5563], ["N", 0.3333, 0.1667, 0.5563], ["N", 0.5, 0.5, 0.5563], ["N", 0.6667, 0.8333, 0.5563], ["N", 0.5, 0.0, 0.5563], ["N", 0.6667, 0.3333, 0.5563], ["N", 0.8333, 0.6667, 0.5563], ["N", 0.8333, 0.1667, 0.5563], ["Ga", 0.0, 0.5, 0.5124], ["Ga", 0.1667, 0.8333, 0.5124], ["Ga", 0.0, 0.0, 0.5124], ["Ga", 0.1667, 0.3333, 0.5124], ["Ga", 0.3333, 0.6667, 0.5124], ["Ga", 0.3333, 0.1667, 0.5124], ["Ga", 0.5, 0.5, 0.5124], ["Ga", 0.6667, 0.8333, 0.5124], ["Ga", 0.5, 0.0, 0.5124], ["Ga", 0.6667, 0.3333, 0.5124], ["Ga", 0.8333, 0.6667, 0.5124], ["Ga", 0.8333, 0.1667, 0.5124], ["N", 0.1667, 0.6667, 0.4981], ["N", 0.3333, 1.0, 0.4981], ["N", 0.1667, 0.1667, 0.4981], ["N", 0.3333, 0.5, 0.4981], ["N", 0.5, 0.8333, 0.4981], ["N", 0.5, 0.3333, 0.4981], ["N", 0.6667, 0.6667, 0.4981], ["N", 0.8333, 1.0, 0.4981], ["N", 0.6667, 0.1667, 0.4981], ["N", 0.8333, 0.5, 0.4981], ["N", 0.0, 0.8333, 0.4981], ["N", 1.0, 0.3333, 0.4981], ["Ga", 0.1667, 0.6667, 0.4542], ["Ga", 0.3333, 1.0, 0.4542], ["Ga", 0.1667, 0.1667, 0.4542], ["Ga", 0.3333, 0.5, 0.4542], ["Ga", 0.5, 0.8333, 0.4542], ["Ga", 0.5, 0.3333, 0.4542], ["Ga", 0.6667, 0.6667, 0.4542], ["Ga", 0.8333, 1.0, 0.4542], ["Ga", 0.6667, 0.1667, 0.4542], ["Ga", 0.8333, 0.5, 0.4542], ["Ga", 0.0, 0.8333, 0.4542], ["Ga", 1.0, 0.3333, 0.4542], ["N", 0.0, 0.5, 0.4399], ["N", 0.1667, 0.8333, 0.4399], ["N", 0.0, 0.0, 0.4399], ["N", 0.1667, 0.3333, 0.4399], ["N", 0.3333, 0.6667, 0.4399], ["N", 0.3333, 0.1667, 0.4399], ["N", 0.5, 0.5, 0.4399], ["N", 0.6667, 0.8333, 0.4399], ["N", 0.5, 0.0, 0.4399], ["N", 0.6667, 0.3333, 0.4399], ["N", 0.8333, 0.6667, 0.4399], ["N", 0.8333, 0.1667, 0.4399], ["Ga", 0.0, 0.5, 0.396], ["Ga", 0.1667, 0.8333, 0.396], ["Ga", 0.0, 0.0, 0.396], ["Ga", 0.1667, 0.3333, 0.396], ["Ga", 0.3333, 0.6667, 0.396], ["Ga", 0.3333, 0.1667, 0.396], ["Ga", 0.5, 0.5, 0.396], ["Ga", 0.6667, 0.8333, 0.396], ["Ga", 0.5, 0.0, 0.396], ["Ga", 0.6667, 0.3333, 0.396], ["Ga", 0.8333, 0.6667, 0.396], ["Ga", 0.8333, 0.1667, 0.396], ["N", 0.1667, 0.6667, 0.3817], ["N", 0.3333, 1.0, 0.3817], ["N", 0.1667, 0.1667, 0.3817], ["N", 0.3333, 0.5, 0.3817], ["N", 0.5, 0.8333, 0.3817], ["N", 0.5, 0.3333, 0.3817], ["N", 0.6667, 0.6667, 0.3817], ["N", 0.8333, 1.0, 0.3817], ["N", 0.6667, 0.1667, 0.3817], ["N", 0.8333, 0.5, 0.3817], ["N", 0.0, 0.8333, 0.3817], ["N", 1.0, 0.3333, 0.3817], ["H", 0.3333, 1.0, 0.3588], ["H", 0.1667, 0.1667, 0.3588], ["H", 0.3333, 0.5, 0.3588], ["H", 0.5, 0.8333, 0.3588], ["H", 0.6667, 0.6667, 0.3588], ["H", 0.6667, 0.1667, 0.3588], ["H", 0.8333, 0.5, 0.3588], ["H", 0.0, 0.8333, 0.3588], ["H", 1.0, 0.3333, 0.3588], ["Ga", 0.9968, 0.5006, 0.0008], ["Ga", 0.1666, 0.8382, 0.9994], ["Ga", 0.9966, 0.0015, 0.0012], ["Ga", 0.1724, 0.3408, 0.9974], ["Ga", 0.3275, 0.6705, 0.0023], ["Ga", 0.3333, 0.1655, 0.9991], ["Ga", 0.4993, 0.5047, 0.999], ["Ga", 0.668, 0.8343, 0.0032], ["Ga", 0.497, 0.9993, 0.0032], ["Ga", 0.6617, 0.3351, 0.0], ["Ga", 0.8311, 0.6658, 0.9986], ["Ga", 0.8285, 0.1656, 0.0006], ["N", 0.1595, 0.6685, 0.0151], ["N", 0.3306, 0.0007, 0.0155], ["N", 0.1675, 0.1707, 0.0129], ["N", 0.3341, 0.5048, 0.0144], ["N", 0.4986, 0.8322, 0.0156], ["N", 0.4959, 0.3357, 0.0135], ["N", 0.6664, 0.6658, 0.0147], ["N", 0.8329, 0.0047, 0.0161], ["N", 0.664, 0.1699, 0.015], ["N", 0.8305, 0.5002, 0.0142], ["N", 0.9978, 0.8331, 0.0138], ["N", 0.0006, 0.3338, 0.0126], ["Ga", 0.1654, 0.6672, 0.0586], ["Ga", 0.3323, 0.0001, 0.0587], ["Ga", 0.1673, 0.1678, 0.0573], ["Ga", 0.3336, 0.5001, 0.058], ["Ga", 0.4998, 0.8328, 0.0591], ["Ga", 0.4993, 0.3336, 0.0577], ["Ga", 0.6668, 0.6657, 0.0583], ["Ga", 0.8339, 0.0011, 0.0591], ["Ga", 0.6668, 0.1677, 0.0586], ["Ga", 0.8329, 0.5003, 0.058], ["Ga", 0.9997, 0.8327, 0.0578], ["Ga", 0.0009, 0.3334, 0.0575], ["N", 0.0, 0.5, 0.0726], ["N", 0.1667, 0.8333, 0.0726], ["N", 0.0, 0.0, 0.0726], ["N", 0.1667, 0.3333, 0.0726], ["N", 0.3333, 0.6667, 0.0726], ["N", 0.3333, 0.1667, 0.0726], ["N", 0.5, 0.5, 0.0726], ["N", 0.6667, 0.8333, 0.0726], ["N", 0.5, 0.0, 0.0726], ["N", 0.6667, 0.3333, 0.0726], ["N", 0.8333, 0.6667, 0.0726], ["N", 0.8333, 0.1667, 0.0726], ["Ga", 0.0, 0.5, 0.1164], ["Ga", 0.1667, 0.8333, 0.1164], ["Ga", 0.0, 0.0, 0.1164], ["Ga", 0.1667, 0.3333, 0.1164], ["Ga", 0.3333, 0.6667, 0.1164], ["Ga", 0.3333, 0.1667, 0.1164], ["Ga", 0.5, 0.5, 0.1164], ["Ga", 0.6667, 0.8333, 0.1164], ["Ga", 0.5, 0.0, 0.1164], ["Ga", 0.6667, 0.3333, 0.1164], ["Ga", 0.8333, 0.6667, 0.1164], ["Ga", 0.8333, 0.1667, 0.1164], ["N", 0.1667, 0.6667, 0.1308], ["N", 0.3333, 1.0, 0.1308], ["N", 0.1667, 0.1667, 0.1308], ["N", 0.3333, 0.5, 0.1308], ["N", 0.5, 0.8333, 0.1308], ["N", 0.5, 0.3333, 0.1308], ["N", 0.6667, 0.6667, 0.1308], ["N", 0.8333, 1.0, 0.1308], ["N", 0.6667, 0.1667, 0.1308], ["N", 0.8333, 0.5, 0.1308], ["N", 0.0, 0.8333, 0.1308], ["N", 1.0, 0.3333, 0.1308], ["Ga", 0.1667, 0.6667, 0.1746], ["Ga", 0.3333, 1.0, 0.1746], ["Ga", 0.1667, 0.1667, 0.1746], ["Ga", 0.3333, 0.5, 0.1746], ["Ga", 0.5, 0.8333, 0.1746], ["Ga", 0.5, 0.3333, 0.1746], ["Ga", 0.6667, 0.6667, 0.1746], ["Ga", 0.8333, 1.0, 0.1746], ["Ga", 0.6667, 0.1667, 0.1746], ["Ga", 0.8333, 0.5, 0.1746], ["Ga", 0.0, 0.8333, 0.1746], ["Ga", 1.0, 0.3333, 0.1746], ["N", 0.0, 0.5, 0.189], ["N", 0.1667, 0.8333, 0.189], ["N", 0.0, 0.0, 0.189], ["N", 0.1667, 0.3333, 0.189], ["N", 0.3333, 0.6667, 0.189], ["N", 0.3333, 0.1667, 0.189], ["N", 0.5, 0.5, 0.189], ["N", 0.6667, 0.8333, 0.189], ["N", 0.5, 0.0, 0.189], ["N", 0.6667, 0.3333, 0.189], ["N", 0.8333, 0.6667, 0.189], ["N", 0.8333, 0.1667, 0.189], ["Ga", 0.0, 0.5, 0.2328], ["Ga", 0.1667, 0.8333, 0.2328], ["Ga", 0.0, 0.0, 0.2328], ["Ga", 0.1667, 0.3333, 0.2328], ["Ga", 0.3333, 0.6667, 0.2328], ["Ga", 0.3333, 0.1667, 0.2328], ["Ga", 0.5, 0.5, 0.2328], ["Ga", 0.6667, 0.8333, 0.2328], ["Ga", 0.5, 0.0, 0.2328], ["Ga", 0.6667, 0.3333, 0.2328], ["Ga", 0.8333, 0.6667, 0.2328], ["Ga", 0.8333, 0.1667, 0.2328], ["N", 0.1667, 0.6667, 0.2472], ["N", 0.3333, 1.0, 0.2472], ["N", 0.1667, 0.1667, 0.2472], ["N", 0.3333, 0.5, 0.2472], ["N", 0.5, 0.8333, 0.2472], ["N", 0.5, 0.3333, 0.2472], ["N", 0.6667, 0.6667, 0.2472], ["N", 0.8333, 1.0, 0.2472], ["N", 0.6667, 0.1667, 0.2472], ["N", 0.8333, 0.5, 0.2472], ["N", 0.0, 0.8333, 0.2472], ["N", 1.0, 0.3333, 0.2472], ["H", 0.3333, 1.0, 0.2701], ["H", 0.1667, 0.1667, 0.2701], ["H", 0.3333, 0.5, 0.2701], ["H", 0.5, 0.8333, 0.2701], ["H", 0.6667, 0.6667, 0.2701], ["H", 0.6667, 0.1667, 0.2701], ["H", 0.8333, 0.5, 0.2701], ["H", 0.0, 0.8333, 0.2701], ["H", 1.0, 0.3333, 0.2701], ["O", 0.7547, 0.9336, 0.906], ["Hf", 0.6758, 0.2114, 0.8735], ["O", 0.0089, 0.657, 0.8944], ["O", 0.9984, 0.0912, 0.842], ["Hf", 0.6168, 0.4736, 0.9258], ["O", 0.3974, 0.5717, 0.8366], ["O", 0.5025, 0.5219, 0.9568], ["Hf", 0.1671, 0.1908, 0.8109], ["O", 0.3033, 0.7285, 0.717], ["O", 0.1318, 0.8233, 0.6687], ["O", 0.9943, 0.389, 0.7733], ["O", 0.2652, 0.0563, 0.8987], ["Hf", 0.896, 0.8935, 0.8245], ["O", 0.9779, 0.4949, 0.9574], ["Hf", 0.6034, 0.7687, 0.8821], ["O", 0.816, 0.6626, 0.9571], ["O", 0.3124, 0.3519, 0.7823], ["Hf", 0.2528, 0.9205, 0.8018], ["O", 0.5713, 0.0962, 0.9112], ["O", 0.8523, 0.1824, 0.6729], ["O", 0.0949, 0.8821, 0.7253], ["O", 0.9824, 0.9934, 0.9604], ["Hf", 0.0069, 0.5718, 0.764], ["Hf", 0.8964, 0.554, 0.8528], ["O", 0.931, 0.7636, 0.8508], ["O", 0.8301, 0.7725, 0.7874], ["O", 0.2844, 0.657, 0.9617], ["Hf", 0.6187, 0.9572, 0.8202], ["O", 0.4816, 0.4637, 0.6717], ["O", 0.7421, 0.2407, 0.7336], ["O", 0.5993, 0.5946, 0.7595], ["Hf", 0.6366, 0.9695, 0.9362], ["O", 0.0224, 0.5423, 0.72], ["O", 0.6597, 0.1113, 0.7858], ["O", 0.7354, 0.3989, 0.9034], ["O", 0.4663, 0.2645, 0.7239], ["Hf", 0.1839, 0.5361, 0.6969], ["O", 0.3408, 0.2499, 0.8398], ["O", 0.4141, 0.8799, 0.8036], ["O", 0.8426, 0.0376, 0.7334], ["O", 0.0224, 0.4752, 0.6669], ["Hf", 0.3496, 0.5583, 0.9342], ["O", 0.9946, 0.9165, 0.9056], ["O", 0.4869, 0.9773, 0.9625], ["O", 0.648, 0.8056, 0.669], ["O", 0.7082, 0.3821, 0.8472], ["O", 0.3024, 0.4662, 0.7186], ["Hf", 0.449, 0.5573, 0.7949], ["Hf", 0.1136, 0.8665, 0.881], ["O", 0.8006, 0.7726, 0.7205], ["Hf", 0.3257, 0.3045, 0.6966], ["O", 0.3913, 0.1243, 0.7903], ["Hf", 0.5192, 0.2732, 0.8215], ["Hf", 0.5523, 0.1845, 0.7546], ["O", 0.1858, 0.8447, 0.9576], ["O", 0.6973, 0.8591, 0.9627], ["O", 0.2097, 0.3681, 0.9564], ["Pr", 0.3021, 0.9762, 0.7032], ["Hf", 0.1711, 0.3687, 0.7552], ["O", 0.8293, 0.6453, 0.6701], ["Hf", 0.3939, 0.7868, 0.761], ["Hf", 0.4955, 0.8085, 0.6896], ["O", 0.5063, 0.8581, 0.8597], ["Hf", 0.8457, 0.1708, 0.7662], ["O", 0.1528, 0.2962, 0.8894], ["Hf", 0.7338, 0.5588, 0.7861], ["Hf", 0.9666, 0.8209, 0.6926], ["O", 0.2877, 0.5738, 0.772], ["Hf", 0.8202, 0.3323, 0.9359], ["Pr", 0.661, 0.533, 0.7078], ["O", 0.6369, 0.3444, 0.7835], ["O", 0.4206, 0.5785, 0.8902], ["O", 0.8256, 0.5478, 0.748], ["O", 0.1644, 0.3482, 0.8346], ["O", 0.1608, 0.306, 0.6707], ["O", 0.192, 0.5549, 0.9092], ["O", 0.9117, 0.5766, 0.8066], ["O", 0.182, 0.7576, 0.7732], ["O", 0.3363, 0.1414, 0.9578], ["Hf", 0.9884, 0.2634, 0.8608], ["O", 0.1597, 0.19, 0.7241], ["O", 0.4859, 0.9658, 0.6712], ["Pr", 0.2753, 0.6768, 0.8604], ["O", 0.4466, 0.3659, 0.9015], ["O", 0.7103, 0.8388, 0.8425], ["O", 0.7922, 0.1609, 0.959], ["O", 0.5517, 0.7743, 0.7879], ["O", 0.796, 0.9871, 0.7921], ["Pr", 0.1585, 0.1565, 0.9282], ["Hf", 0.1297, 0.6647, 0.9323], ["O", 0.6654, 0.3514, 0.9583], ["O", 0.5201, 0.118, 0.8445], ["O", 0.2027, 0.838, 0.8429], ["O", 0.4934, 0.7798, 0.9214], ["O", 0.5608, 0.8199, 0.7322], ["O", 0.695, 0.6621, 0.9051], ["O", 0.7762, 0.1408, 0.8464], ["O", 0.3359, 0.6478, 0.6661], ["O", 0.4334, 0.9806, 0.7452], ["O", 0.5743, 0.493, 0.8171], ["Hf", 0.8366, 0.8307, 0.9342], ["O", 0.7093, 0.3541, 0.6732], ["Hf", 0.986, 0.1379, 0.6993], ["Hf", 0.8587, 0.3483, 0.6964], ["Hf", 0.7281, 0.8323, 0.756], ["O", 0.1067, 0.9829, 0.8069], ["O", 0.3136, 0.1546, 0.6695], ["O", 0.8678, 0.2584, 0.8986], ["O", 0.2634, 0.8294, 0.9042], ["Hf", 0.3336, 0.3966, 0.8662], ["O", 0.0087, 0.4615, 0.8531], ["Hf", 0.3642, 0.008, 0.931], ["O", 0.0403, 0.1913, 0.7785], ["O", 0.0195, 0.3193, 0.7192], ["O", 0.9846, 0.9906, 0.6706]]}, "structure_after_r2scan": {"lattice_angstrom": [[9.567, 5.524, 0.0], [-9.567, 5.524, 0.0], [0.0, 0.0, 44.616]], "sites_fractional": [["Ga", 0.0048, 0.4975, 0.6265], ["Ga", 0.1644, 0.8301, 0.6283], ["Ga", 0.0005, 0.9985, 0.628], ["Ga", 0.1664, 0.3279, 0.6288], ["Ga", 0.3351, 0.663, 0.6247], ["Ga", 0.3335, 0.1635, 0.6286], ["Ga", 0.4997, 0.4957, 0.6302], ["Ga", 0.6684, 0.8281, 0.6282], ["Ga", 0.5007, 0.9966, 0.6289], ["Ga", 0.6724, 0.3352, 0.6319], ["Ga", 0.8337, 0.6606, 0.6288], ["Ga", 0.8359, 0.167, 0.6304], ["N", 0.1687, 0.6667, 0.6133], ["N", 0.3344, 0.9971, 0.6148], ["N", 0.1671, 0.1625, 0.6139], ["N", 0.3337, 0.4934, 0.614], ["N", 0.503, 0.8325, 0.6134], ["N", 0.5043, 0.3305, 0.6157], ["N", 0.6664, 0.6601, 0.6146], ["N", 0.8336, 0.9998, 0.6152], ["N", 0.6684, 0.1662, 0.6164], ["N", 0.8364, 0.4968, 0.6143], ["N", 0.9972, 0.8308, 0.6141], ["N", 0.0012, 0.3278, 0.6136], ["Ga", 0.1665, 0.6671, 0.57], ["Ga", 0.3336, 0.9998, 0.5709], ["Ga", 0.1668, 0.1663, 0.5705], ["Ga", 0.3335, 0.4981, 0.5705], ["Ga", 0.501, 0.8342, 0.5702], ["Ga", 0.5013, 0.3333, 0.5716], ["Ga", 0.6664, 0.6653, 0.571], ["Ga", 0.8334, 0.0006, 0.5711], ["Ga", 0.6673, 0.1674, 0.5717], ["Ga", 0.8331, 0.4993, 0.5708], ["Ga", 0.9992, 0.8329, 0.5706], ["Ga", 0.0001, 0.332, 0.5705], ["N", 0.0, 0.5, 0.5563], ["N", 0.1667, 0.8333, 0.5563], ["N", 0.0, 0.0, 0.5563], ["N", 0.1667, 0.3333, 0.5563], ["N", 0.3333, 0.6667, 0.5563], ["N", 0.3333, 0.1667, 0.5563], ["N", 0.5, 0.5, 0.5563], ["N", 0.6667, 0.8333, 0.5563], ["N", 0.5, 0.0, 0.5563], ["N", 0.6667, 0.3333, 0.5563], ["N", 0.8333, 0.6667, 0.5563], ["N", 0.8333, 0.1667, 0.5563], ["Ga", 0.0, 0.5, 0.5124], ["Ga", 0.1667, 0.8333, 0.5124], ["Ga", 0.0, 0.0, 0.5124], ["Ga", 0.1667, 0.3333, 0.5124], ["Ga", 0.3333, 0.6667, 0.5124], ["Ga", 0.3333, 0.1667, 0.5124], ["Ga", 0.5, 0.5, 0.5124], ["Ga", 0.6667, 0.8333, 0.5124], ["Ga", 0.5, 0.0, 0.5124], ["Ga", 0.6667, 0.3333, 0.5124], ["Ga", 0.8333, 0.6667, 0.5124], ["Ga", 0.8333, 0.1667, 0.5124], ["N", 0.1667, 0.6667, 0.4981], ["N", 0.3333, 1.0, 0.4981], ["N", 0.1667, 0.1667, 0.4981], ["N", 0.3333, 0.5, 0.4981], ["N", 0.5, 0.8333, 0.4981], ["N", 0.5, 0.3333, 0.4981], ["N", 0.6667, 0.6667, 0.4981], ["N", 0.8333, 1.0, 0.4981], ["N", 0.6667, 0.1667, 0.4981], ["N", 0.8333, 0.5, 0.4981], ["N", 0.0, 0.8333, 0.4981], ["N", 1.0, 0.3333, 0.4981], ["Ga", 0.1667, 0.6667, 0.4542], ["Ga", 0.3333, 1.0, 0.4542], ["Ga", 0.1667, 0.1667, 0.4542], ["Ga", 0.3333, 0.5, 0.4542], ["Ga", 0.5, 0.8333, 0.4542], ["Ga", 0.5, 0.3333, 0.4542], ["Ga", 0.6667, 0.6667, 0.4542], ["Ga", 0.8333, 1.0, 0.4542], ["Ga", 0.6667, 0.1667, 0.4542], ["Ga", 0.8333, 0.5, 0.4542], ["Ga", 0.0, 0.8333, 0.4542], ["Ga", 1.0, 0.3333, 0.4542], ["N", 0.0, 0.5, 0.4399], ["N", 0.1667, 0.8333, 0.4399], ["N", 0.0, 0.0, 0.4399], ["N", 0.1667, 0.3333, 0.4399], ["N", 0.3333, 0.6667, 0.4399], ["N", 0.3333, 0.1667, 0.4399], ["N", 0.5, 0.5, 0.4399], ["N", 0.6667, 0.8333, 0.4399], ["N", 0.5, 0.0, 0.4399], ["N", 0.6667, 0.3333, 0.4399], ["N", 0.8333, 0.6667, 0.4399], ["N", 0.8333, 0.1667, 0.4399], ["Ga", 0.0, 0.5, 0.396], ["Ga", 0.1667, 0.8333, 0.396], ["Ga", 0.0, 0.0, 0.396], ["Ga", 0.1667, 0.3333, 0.396], ["Ga", 0.3333, 0.6667, 0.396], ["Ga", 0.3333, 0.1667, 0.396], ["Ga", 0.5, 0.5, 0.396], ["Ga", 0.6667, 0.8333, 0.396], ["Ga", 0.5, 0.0, 0.396], ["Ga", 0.6667, 0.3333, 0.396], ["Ga", 0.8333, 0.6667, 0.396], ["Ga", 0.8333, 0.1667, 0.396], ["N", 0.1667, 0.6667, 0.3817], ["N", 0.3333, 1.0, 0.3817], ["N", 0.1667, 0.1667, 0.3817], ["N", 0.3333, 0.5, 0.3817], ["N", 0.5, 0.8333, 0.3817], ["N", 0.5, 0.3333, 0.3817], ["N", 0.6667, 0.6667, 0.3817], ["N", 0.8333, 1.0, 0.3817], ["N", 0.6667, 0.1667, 0.3817], ["N", 0.8333, 0.5, 0.3817], ["N", 0.0, 0.8333, 0.3817], ["N", 1.0, 0.3333, 0.3817], ["H", 0.3333, 1.0, 0.3588], ["H", 0.1667, 0.1667, 0.3588], ["H", 0.3333, 0.5, 0.3588], ["H", 0.5, 0.8333, 0.3588], ["H", 0.6667, 0.6667, 0.3588], ["H", 0.6667, 0.1667, 0.3588], ["H", 0.8333, 0.5, 0.3588], ["H", 0.0, 0.8333, 0.3588], ["H", 1.0, 0.3333, 0.3588], ["Ga", 0.9978, 0.5022, 0.0001], ["Ga", 0.1676, 0.839, 0.9989], ["Ga", 0.9986, 0.0041, 0.0008], ["Ga", 0.1743, 0.3422, 0.9968], ["Ga", 0.3288, 0.6701, 0.0011], ["Ga", 0.3342, 0.1669, 0.9991], ["Ga", 0.5001, 0.5073, 0.0001], ["Ga", 0.6695, 0.8358, 0.003], ["Ga", 0.4976, 1.0, 0.0031], ["Ga", 0.6624, 0.3372, 0.0009], ["Ga", 0.8316, 0.6676, 0.9985], ["Ga", 0.8295, 0.1674, 0.0004], ["N", 0.1615, 0.6694, 0.0144], ["N", 0.3314, 0.0016, 0.0153], ["N", 0.169, 0.1724, 0.013], ["N", 0.3339, 0.5055, 0.0146], ["N", 0.4992, 0.8324, 0.0153], ["N", 0.4962, 0.3371, 0.0139], ["N", 0.6685, 0.6684, 0.0152], ["N", 0.8345, 0.0067, 0.0159], ["N", 0.6647, 0.1709, 0.015], ["N", 0.8327, 0.5026, 0.0143], ["N", 0.9991, 0.835, 0.0135], ["N", 0.0019, 0.3357, 0.0122], ["Ga", 0.1657, 0.6673, 0.0581], ["Ga", 0.3322, 0.0001, 0.0585], ["Ga", 0.1674, 0.1681, 0.0572], ["Ga", 0.3332, 0.5002, 0.058], ["Ga", 0.4996, 0.8325, 0.0588], ["Ga", 0.499, 0.3336, 0.0579], ["Ga", 0.6672, 0.6663, 0.0584], ["Ga", 0.8341, 0.0014, 0.0589], ["Ga", 0.6668, 0.1676, 0.0585], ["Ga", 0.8335, 0.501, 0.058], ["Ga", 0.9998, 0.833, 0.0575], ["Ga", 0.0011, 0.3337, 0.0572], ["N", 0.0, 0.5, 0.0726], ["N", 0.1667, 0.8333, 0.0726], ["N", 0.0, 0.0, 0.0726], ["N", 0.1667, 0.3333, 0.0726], ["N", 0.3333, 0.6667, 0.0726], ["N", 0.3333, 0.1667, 0.0726], ["N", 0.5, 0.5, 0.0726], ["N", 0.6667, 0.8333, 0.0726], ["N", 0.5, 0.0, 0.0726], ["N", 0.6667, 0.3333, 0.0726], ["N", 0.8333, 0.6667, 0.0726], ["N", 0.8333, 0.1667, 0.0726], ["Ga", 0.0, 0.5, 0.1164], ["Ga", 0.1667, 0.8333, 0.1164], ["Ga", 0.0, 0.0, 0.1164], ["Ga", 0.1667, 0.3333, 0.1164], ["Ga", 0.3333, 0.6667, 0.1164], ["Ga", 0.3333, 0.1667, 0.1164], ["Ga", 0.5, 0.5, 0.1164], ["Ga", 0.6667, 0.8333, 0.1164], ["Ga", 0.5, 0.0, 0.1164], ["Ga", 0.6667, 0.3333, 0.1164], ["Ga", 0.8333, 0.6667, 0.1164], ["Ga", 0.8333, 0.1667, 0.1164], ["N", 0.1667, 0.6667, 0.1308], ["N", 0.3333, 1.0, 0.1308], ["N", 0.1667, 0.1667, 0.1308], ["N", 0.3333, 0.5, 0.1308], ["N", 0.5, 0.8333, 0.1308], ["N", 0.5, 0.3333, 0.1308], ["N", 0.6667, 0.6667, 0.1308], ["N", 0.8333, 1.0, 0.1308], ["N", 0.6667, 0.1667, 0.1308], ["N", 0.8333, 0.5, 0.1308], ["N", 0.0, 0.8333, 0.1308], ["N", 1.0, 0.3333, 0.1308], ["Ga", 0.1667, 0.6667, 0.1746], ["Ga", 0.3333, 1.0, 0.1746], ["Ga", 0.1667, 0.1667, 0.1746], ["Ga", 0.3333, 0.5, 0.1746], ["Ga", 0.5, 0.8333, 0.1746], ["Ga", 0.5, 0.3333, 0.1746], ["Ga", 0.6667, 0.6667, 0.1746], ["Ga", 0.8333, 1.0, 0.1746], ["Ga", 0.6667, 0.1667, 0.1746], ["Ga", 0.8333, 0.5, 0.1746], ["Ga", 0.0, 0.8333, 0.1746], ["Ga", 1.0, 0.3333, 0.1746], ["N", 0.0, 0.5, 0.189], ["N", 0.1667, 0.8333, 0.189], ["N", 0.0, 0.0, 0.189], ["N", 0.1667, 0.3333, 0.189], ["N", 0.3333, 0.6667, 0.189], ["N", 0.3333, 0.1667, 0.189], ["N", 0.5, 0.5, 0.189], ["N", 0.6667, 0.8333, 0.189], ["N", 0.5, 0.0, 0.189], ["N", 0.6667, 0.3333, 0.189], ["N", 0.8333, 0.6667, 0.189], ["N", 0.8333, 0.1667, 0.189], ["Ga", 0.0, 0.5, 0.2328], ["Ga", 0.1667, 0.8333, 0.2328], ["Ga", 0.0, 0.0, 0.2328], ["Ga", 0.1667, 0.3333, 0.2328], ["Ga", 0.3333, 0.6667, 0.2328], ["Ga", 0.3333, 0.1667, 0.2328], ["Ga", 0.5, 0.5, 0.2328], ["Ga", 0.6667, 0.8333, 0.2328], ["Ga", 0.5, 0.0, 0.2328], ["Ga", 0.6667, 0.3333, 0.2328], ["Ga", 0.8333, 0.6667, 0.2328], ["Ga", 0.8333, 0.1667, 0.2328], ["N", 0.1667, 0.6667, 0.2472], ["N", 0.3333, 1.0, 0.2472], ["N", 0.1667, 0.1667, 0.2472], ["N", 0.3333, 0.5, 0.2472], ["N", 0.5, 0.8333, 0.2472], ["N", 0.5, 0.3333, 0.2472], ["N", 0.6667, 0.6667, 0.2472], ["N", 0.8333, 1.0, 0.2472], ["N", 0.6667, 0.1667, 0.2472], ["N", 0.8333, 0.5, 0.2472], ["N", 0.0, 0.8333, 0.2472], ["N", 1.0, 0.3333, 0.2472], ["H", 0.3333, 1.0, 0.2701], ["H", 0.1667, 0.1667, 0.2701], ["H", 0.3333, 0.5, 0.2701], ["H", 0.5, 0.8333, 0.2701], ["H", 0.6667, 0.6667, 0.2701], ["H", 0.6667, 0.1667, 0.2701], ["H", 0.8333, 0.5, 0.2701], ["H", 0.0, 0.8333, 0.2701], ["H", 1.0, 0.3333, 0.2701], ["O", 0.7626, 0.9434, 0.9061], ["Hf", 0.6761, 0.2188, 0.8737], ["O", 0.0149, 0.6603, 0.8937], ["O", 0.0022, 0.101, 0.8409], ["Hf", 0.62, 0.4842, 0.9278], ["O", 0.3904, 0.5784, 0.8338], ["O", 0.5094, 0.5351, 0.9588], ["Hf", 0.1742, 0.2026, 0.8106], ["O", 0.313, 0.7445, 0.7163], ["O", 0.1416, 0.8316, 0.6686], ["O", 0.0051, 0.4039, 0.7722], ["O", 0.2734, 0.0619, 0.8984], ["Hf", 0.9063, 0.904, 0.8235], ["O", 0.9782, 0.4974, 0.9566], ["Hf", 0.6154, 0.78, 0.8812], ["O", 0.8148, 0.6661, 0.9569], ["O", 0.3201, 0.3644, 0.7821], ["Hf", 0.2647, 0.9337, 0.8022], ["O", 0.5747, 0.0981, 0.9115], ["O", 0.859, 0.1905, 0.6727], ["O", 0.1058, 0.8953, 0.7254], ["O", 0.9903, 0.0013, 0.96], ["Hf", 0.0166, 0.5859, 0.7633], ["Hf", 0.9094, 0.5661, 0.8507], ["O", 0.9417, 0.7757, 0.8501], ["O", 0.8404, 0.7854, 0.786], ["O", 0.2882, 0.6507, 0.9606], ["Hf", 0.6302, 0.967, 0.8196], ["O", 0.4891, 0.4718, 0.6715], ["O", 0.7511, 0.2514, 0.7336], ["O", 0.6082, 0.6064, 0.7578], ["Hf", 0.6375, 0.9703, 0.9361], ["O", 0.032, 0.5558, 0.7194], ["O", 0.6687, 0.1225, 0.7856], ["O", 0.7152, 0.3907, 0.9047], ["O", 0.4777, 0.2786, 0.7236], ["Hf", 0.1918, 0.5498, 0.6969], ["O", 0.3513, 0.2705, 0.8398], ["O", 0.4253, 0.8929, 0.8037], ["O", 0.8528, 0.0512, 0.7332], ["O", 0.0305, 0.4827, 0.6666], ["Hf", 0.3598, 0.5568, 0.932], ["O", 0.0008, 0.9237, 0.9052], ["O", 0.4878, 0.9767, 0.9625], ["O", 0.6522, 0.8116, 0.6687], ["O", 0.7204, 0.3958, 0.8474], ["O", 0.3104, 0.477, 0.7173], ["Hf", 0.4575, 0.5701, 0.794], ["Hf", 0.119, 0.8711, 0.8812], ["O", 0.8103, 0.786, 0.7197], ["Hf", 0.3349, 0.3133, 0.6966], ["O", 0.4034, 0.139, 0.7906], ["Hf", 0.5295, 0.291, 0.8215], ["Hf", 0.5619, 0.1973, 0.7549], ["O", 0.1878, 0.8428, 0.9573], ["O", 0.7034, 0.8649, 0.9627], ["O", 0.2155, 0.3674, 0.9562], ["Pr", 0.3139, 0.9869, 0.7027], ["Hf", 0.1807, 0.3808, 0.7546], ["O", 0.8381, 0.6532, 0.6701], ["Hf", 0.4039, 0.8008, 0.7608], ["Hf", 0.5025, 0.8181, 0.6894], ["O", 0.5206, 0.8735, 0.8596], ["Hf", 0.8552, 0.1836, 0.766], ["O", 0.1499, 0.2971, 0.8889], ["Hf", 0.7421, 0.5718, 0.7844], ["Hf", 0.9773, 0.8296, 0.6929], ["O", 0.2991, 0.5875, 0.7697], ["Hf", 0.8151, 0.3343, 0.9361], ["Pr", 0.6695, 0.545, 0.7076], ["O", 0.6483, 0.3574, 0.7837], ["O", 0.43, 0.5955, 0.8866], ["O", 0.8323, 0.5562, 0.7465], ["O", 0.1659, 0.3561, 0.8344], ["O", 0.1673, 0.308, 0.6701], ["O", 0.2013, 0.5584, 0.9074], ["O", 0.9206, 0.5896, 0.8049], ["O", 0.1927, 0.7706, 0.7735], ["O", 0.3381, 0.1429, 0.958], ["Hf", 0.9899, 0.2719, 0.8605], ["O", 0.1687, 0.2021, 0.7241], ["O", 0.4912, 0.9733, 0.6706], ["Pr", 0.288, 0.6926, 0.8606], ["O", 0.4308, 0.3882, 0.9071], ["O", 0.7191, 0.8447, 0.8415], ["O", 0.7929, 0.1653, 0.9589], ["O", 0.5618, 0.7866, 0.7872], ["O", 0.8063, 0.9994, 0.7916], ["Pr", 0.168, 0.1636, 0.9273], ["Hf", 0.1378, 0.6639, 0.9316], ["O", 0.6661, 0.3585, 0.9596], ["O", 0.5189, 0.1346, 0.8457], ["O", 0.2089, 0.8452, 0.8427], ["O", 0.4995, 0.7803, 0.9216], ["O", 0.5702, 0.8346, 0.7318], ["O", 0.6981, 0.6686, 0.9055], ["O", 0.7778, 0.149, 0.8462], ["O", 0.3428, 0.6569, 0.6658], ["O", 0.4407, 0.9944, 0.7451], ["O", 0.5856, 0.5104, 0.816], ["Hf", 0.8433, 0.8394, 0.9341], ["O", 0.7151, 0.3601, 0.6731], ["Hf", 0.9965, 0.149, 0.699], ["Hf", 0.8662, 0.3577, 0.6964], ["Hf", 0.7386, 0.8467, 0.755], ["O", 0.1182, 0.9961, 0.8069], ["O", 0.3213, 0.1608, 0.6697], ["O", 0.8717, 0.2756, 0.8979], ["O", 0.2693, 0.8331, 0.9043], ["Hf", 0.3298, 0.4075, 0.8655], ["O", 0.0197, 0.4731, 0.8516], ["Hf", 0.3678, 0.0109, 0.9311], ["O", 0.0494, 0.2042, 0.7782], ["O", 0.029, 0.3315, 0.7182], ["O", 0.9907, 0.9972, 0.6707]]}, "definitions": "The barrier for holes is the channel's valence edge less the insulator's, and that for electrons is the insulator's conduction edge less the channel's. By our own rule, the glass's valence edge passes over one filled level for every 20 anions, which in oxides usually puts it 0.2 to 0.7 eV under the highest, and with nitrogen can put it further. Its conduction edge passes over up to as many empty levels that are spread over fewer than ten atoms.", "run_times": ["r²SCAN and HSE06 on the channel's crystal in our DFT code (4 atoms): 11 s on 16 vCPUs (Intel Xeon).", "melt, quench and vibrations of the glass with PET-MAD, 6 runs (106 atoms): 1,609 to 2,094 s each on 4 vCPUs (AMD EPYC).", "r²SCAN relaxation of the glass in our DFT code, 6 runs (106 atoms): 144 to 896 s each on 16 vCPUs (AMD EPYC, Intel Xeon).", "levels of the glass in our DFT code, once with HSE06 and twice with dielectric-dependent PBE0, 6 runs (106 atoms): 739 to 2,829 s each on 16 vCPUs (Intel Xeon).", "melt and quench of the insulator on the channel with PET-MAD, 10 runs (283 atoms): 890 to 1,595 s each on 16 vCPUs (AMD EPYC, Intel Xeon).", "r²SCAN relaxation of the stack in our DFT code, 10 runs (373 atoms): 545 to 998 s each on 16 vCPUs (Intel Xeon)."]}